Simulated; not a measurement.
{"formula": "ZrCo2SiC", "space_group": "Cmcm", "property": "band gap", "method": {"name": "HSE06, without phonons or spin–orbit coupling", "program": "dft", "known_error": "In our tests HSE06 closed several narrow gaps, of up to 0.3 eV, and an optical one of 0.75 eV. A zero can also be false where the real crystal has a lower symmetry."}, "notes": ["The remaining notes are on the crystal's structure and ground state.", "r²SCAN puts the magnetic metals Cr, Fe and Co too low in energy beside many of their compounds, so one that has been made can seem unstable, most of all where that element is among its competing phases.", "r²SCAN can give a metal moments that are too large, or that the real one lacks, and can choose the wrong order."], "values": {"band_gap_eV": 0.0, "sizes_of_the_largest_moments_within_atomic_spheres_μB": {"Co": 1.03, "Zr": 0.17}}, "structure": {"cell": {"a": 3.506, "b": 10.456, "c": 6.558}, "sites": [["Zr", "4c", 0, 0.4591, 0.25], ["Co", "8f", 0, 0.1656, 0.0583], ["Si", "4c", 0, 0.7343, 0.25], ["C", "4a", 0, 0, 0]], "relaxed_in": "r²SCAN", "starting_structure": "a calculated one, made by putting other elements into a structure from the Materials Project or the Crystallography Open Database and relaxing it with the learned potential PET-OMat"}, "ground_state": {"method": "r²SCAN", "program": "dft", "energy_above_hull_meV_per_atom": 46, "band_gap_eV": 0.0, "magnetic_order": "antiferromagnetic"}, "notes_on_the_results": {"notes": ["The valence and conduction bands overlap, by at least 0.45 eV."]}, "run_times": {"this_property": ["HSE06 single point with band energies (20 atoms, 72 k-points, bands at 13 k-points, spin-polarised): 1.8 min on 16 vCPUs (AMD EPYC).", "HSE06 single point (20 atoms, 72 k-points, spin-polarised): 56 s on 16 vCPUs (AMD EPYC).", "Together these used 43 vCPU-minutes."]}}